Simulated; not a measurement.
{"step": "CH3CH2I* → CH3CHI* + H*", "covered_by": "I*, 6 in the cell, or 5.3 a nm²", "face": "Mo(110)", "about": "Part of a network of reactions for the thermal atomic layer deposition of Mo on itself. The slab was cut from the crystal at rev-vdW-DF2's lattice (a = 3.149 Å), and is 6.7 Å thick, with its lowest 50% of atoms held. In rev-vdW-DF2's tests of this slab with Cl, CO and an adatom, a finer k-mesh than the energies' moved an energy of adsorption by up to 0.03 eV (1.5%), a wider cell (where the site was the same) by 0.02 eV (0.8%), and more held layers by 0.02 eV (0.9%), where the percentages are of those energies' mean size. ", "method": "Plane-wave PAW DFT in our DFT code. rev-vdW-DF2 made the structures and vibrations, from starts that learned potentials proposed, and r²SCAN+rVV10, optB88-vdW and RPBE are single points on those structures. optB88-vdW is close kin to rev-vdW-DF2, so their agreement shows little. RPBE has no dispersion, so it binds large fragments too weakly, to the slab and to each other. A star marks what is adsorbed. Energies are electronic, with no zero-point energy unless they say so. PET-MAD ran with D3 dispersion. The slab is Mo64, with its lowest 32 atoms held, in a cell of 1.12 nm² by 27.5 Å, with a dipole correction. Its k-mesh is 2×2 shifted for structures and 3×3 for energies, which are extrapolated from a Gaussian smearing of 0.2 eV. Each energy had a search for lower electronic states. rev-vdW-DF2's also tested for a magnet, and the other methods have spin only where it found one. In a bond or a structure the slab's atoms are marked (s) and the layer's (l), and z is from the slab's highest atom under the layer alone. Atoms count as bonded within 1.22 times the sum of their covalent radii plus 0.1 Å, and hollows of different stacking aren't told apart. Wavenumbers are with the slab held still, so by the reduced mass the stretch of a bond to one of its atoms is too low, by up to about half where that atom is much the lighter. The layer is held still too, so the stretch of a heavy atom's bond to one of its light atoms can be several times too low. The layer's copies are spectators, and whatever the equation names is added to them. Every structure has that same count, which stay whole on the slab but are arranged anew, and its energy is taken against the layer alone, as its own search arranged it, which needn't be the lowest way. What is added can squeeze the spectators into the rest of a small cell, which can cost more than on a wide face at this coverage. Only a metal atom that is added, bare or in a complex, may bond to spectators, and not if one of its ligands is their like. Any other bond to one counts as another species, and so as another step. Whether such a layer would form, or last at a process's temperature, isn't tested here. Each reactant and product is at its lowest found, in a cell of its own with the whole layer.", "the_layer_alone_in_rev-vdW-DF2": {"copies_by_their_bonds": {"I to 3 Mo": 6}}, "search": "The learned potential PET-MAD began 18 scans and 40 guesses with the bonds half made, tried tops in 80 further arrangements of the spectators, and refined the lowest. DFT tried 1 of its lowest paths, and a lower one may exist. Moves between sites, of the spectators too, are taken to be faster than the step.", "known_errors": ["Against 15 barriers of small molecules on Ru, Rh, Ir and NiAl, derived from measurements (three are those of functionals that match molecular beams, one of them RPBE), the mean absolute error was 0.41 eV (46% of the mean size) in rev-vdW-DF2, 0.50 (55%) in r²SCAN+rVV10, 0.35 (39%) in optB88-vdW and 0.16 (18%) in RPBE. On average rev-vdW-DF2 put the 7 from the gas 0.56 eV (77%) too low, the 5 splittings on the surface 0.29 eV (31%) too low and the 3 recombinations 0.28 eV (22%) too high. In rev-vdW-DF2, 29 differences between them of over 0.2 eV (0.87 on average) were 58% off, and 86% had the right sign. So rev-vdW-DF2 missed our pass mark (0.2 eV and 25%, with differences under 50% off and 85% right in sign). RPBE met it. Trends between faces are barely tested. No measured case had a halogen, a precursor or a large ligand, or was on Mo or a silicide.", "That check is of clean faces. Among spectators only two values were checked, water's binding among O on Ru and CO's barrier to burning among O on Rh (with 0.44 of a layer, against the measured 0.5), and the mean absolute error was 0.18 eV (20% of the mean size) in rev-vdW-DF2, 0.33 (37%) in r²SCAN+rVV10, 0.18 (21%) in optB88-vdW and 0.27 (30%) in RPBE. These are too few for a pass.", "A lower arrangement may exist. A fragment that is no step's reactant has seldom had such a start.", "Of 161 random states and tops on covered faces, a search twice as long from another seed found one lower by over 0.1 eV for 29 (18%), by 1.12 eV at most, and only a higher one for 25. It found one for 1 of the 2 that had none.", "In 14 random cases with no spin in the narrower cells, VASP's r²SCAN+rVV10 gave the saddles' heights over their two ends within 0.008 eV of this program's on average (1.0% of their mean size), and 0.04 eV at worst."], "outcome": "The top is a saddle that was converged on DFT's forces, with a negative curvature along its mode. DFT relaxations from its two sides gave the structures before and after it. Those could stop at 0.05 eV/Å, so either may be a shelf and no true minimum.", "top_above_the_reactants_eV": {"covered": {"rev-vdW-DF2": 1.18, "r²SCAN+rVV10": 1.24, "optB88-vdW": 1.3, "RPBE": 1.72, "range": "0.54 eV, 40% of their mean size (0.12 eV without RPBE)"}}, "top_above_the_free_molecule_eV": {"covered": {"rev-vdW-DF2": 0.41, "r²SCAN+rVV10": 0.34, "optB88-vdW": 0.52, "RPBE": 2.03, "range": "1.69 eV, 205% of their mean size (0.18 eV without RPBE)", "signs": "agree"}}, "top_above_the_products_eV": {"covered": {"rev-vdW-DF2": 0.71, "r²SCAN+rVV10": 0.78, "optB88-vdW": 0.75, "RPBE": 0.71, "range": "0.07 eV, 9% of their mean size (0.07 eV without RPBE)"}}, "reaction_energy_eV": {"covered": {"rev-vdW-DF2": 0.47, "r²SCAN+rVV10": 0.46, "optB88-vdW": 0.54, "RPBE": 1.01, "range": "0.55 eV, 89% of their mean size (0.08 eV without RPBE)", "signs": "agree"}}, "rates": {"about": "By transition-state theory, at kT/h over the highest in free energy of the top and the two sides, with no tunnelling, diffusion or count of equivalent paths. Where two fragments meet, a constant is per site, and is to be multiplied by both coverages. The adsorbate's atoms vibrate harmonically on a rigid slab, with imaginary modes and those under 50 cm⁻¹ raised to that, which understates the entropy of what is loosely bound. They leave out the layer's own vibrations and the entropy of its arrangements.", "°C": [200, 300, 400], "forward": {"rev-vdW-DF2_zero_point_change_to_the_top_eV": -0.19, "rev-vdW-DF2_prefactor_over_the_top_at_300_°C_per_s": "9.0e+11", "log10_rate_constant_per_s": {"rev-vdW-DF2": [1.3, 3.2, 4.6], "r²SCAN+rVV10": [0.6, 2.7, 4.1], "optB88-vdW": [0.1, 2.2, 3.7], "RPBE": [-4.4, -1.5, 0.5], "range": [5.7, 4.7, 4.1], "range_without_RPBE": [1.2, 1.0, 0.9]}}, "backward": {"rev-vdW-DF2_zero_point_change_to_the_top_eV": -0.06, "rev-vdW-DF2_prefactor_over_the_top_at_300_°C_per_s": "1.2e+13", "log10_rate_constant_per_s": {"rev-vdW-DF2": [6.1, 7.4, 8.3], "r²SCAN+rVV10": [5.3, 6.7, 7.7], "optB88-vdW": [5.6, 7.0, 7.9], "RPBE": [6.1, 7.4, 8.3], "range": [0.8, 0.7, 0.6], "range_without_RPBE": [0.8, 0.7, 0.6]}}, "from_the_gas": {"about": "Of an ideal gas that is trapped at every collision, and then either leaves or takes this step, on 15 sites a nm². It assumes a free way to where the path begins, which may be a ready hole in the layer, so the real chance may be orders of magnitude lower.", "collisions_per_site_and_s_at_10_Pa": [6500.0, 5900.0, 5400.0], "log10_chance_per_collision_if_the_way_in_is_free": {"rev-vdW-DF2": [-7.5, -6.8, -6.3], "r²SCAN+rVV10": [-6.7, -6.2, -5.8], "optB88-vdW": [-8.7, -7.8, -7.2], "RPBE": [-24.7, -21.1, -18.4], "range": [18.0, 14.9, 12.6], "range_without_RPBE": [2.0, 1.6, 1.4]}}}, "in_rev-vdW-DF2": {"apart": {"CH3CH2I*": "I to 1 Mo", "CH3CHI*": "C to 1 Mo; I to 2 Mo", "H*": "H to 3 Mo"}, "along_the_path": {"before": {"eV_against_the_top_on_the_structures_mesh": -0.64, "parting_C5–H7_Å": 1.1, "bonded": "I to 3 Mo"}, "top": {"eV_against_the_top_on_the_structures_mesh": 0.0, "parting_C5–H7_Å": 1.49, "bonded": "C to 1 Mo; H to 1 Mo; I to 3 Mo"}, "after": {"eV_against_the_top_on_the_structures_mesh": -0.77, "parting_C5–H7_Å": 2.43, "bonded": "C to 1 Mo; H to 3 Mo; I to 3 Mo"}}, "at_the_top": {"bonds_to_the_slab_Å": {"C5–Mo(s)": [2.38], "H7–Mo(s)": [1.85], "I8–Mo(s)": [2.78, 3.03, 3.32]}, "own_bonds_Å": {"C1–H2": 1.1, "C1–H3": 1.1, "C1–H4": 1.1, "C1–C5": 1.51, "C5–H6": 1.1, "C5–I8": 2.24}, "bader_charge_e": -0.36, "bader_charges_e": {"C1": 0.03, "H2": 0.01, "H3": 0.02, "H4": 0.01, "C5": -0.38, "H6": 0.06, "H7": -0.12, "I8": 0.01}, "work_function_eV": {"the_layer_alone": 4.17, "with_it": 3.88}, "wavenumbers_cm-1": "1097i 53 77 104 141 186 206 292 328 351 558 855 907 983 1026 1176 1344 1414 1425 1608 2927 2938 2984 3014", "to_the_nearest_spectators_Å": ["H6–I(l) 2.76", "H3–I(l) 2.88", "I8–I(l) 3.58"]}}, "notes": ["The clean face's top is no saddle.", "In RPBE the reactant lies above the free molecule at this structure, so barriers and rates from that state mean little there."], "run_times": ["a search for a fragment's layers with the learned potential PET-MAD (74 atoms): 528 s on 16 vCPUs (AMD EPYC).", "anneals by molecular dynamics, and relaxations with a learned potential, and not DFT (70 atoms): 91 s on one shared H100.", "relaxations with a learned potential, and not DFT (70 atoms): 1 s on one shared H100.", "rev-vdW-DF2 relaxation of a slab in our DFT code, 5 runs (70 atoms): 46 to 362 s each on 16 vCPUs (AMD EPYC, Intel Xeon).", "rev-vdW-DF2 single point on a slab in our DFT code, with a search for lower electronic states, 4 runs (70 to 78 atoms): 26 to 668 s each on 16 vCPUs (AMD EPYC, Intel Xeon).", "a search for a fragment's poses with the learned potential PET-MAD (72 atoms): 280 s on 16 vCPUs (AMD EPYC).", "a search for a step's saddles with the learned potential PET-MAD, 2 runs (72 to 78 atoms): 1,161 to 2,704 s each on 16 vCPUs (AMD EPYC, Intel Xeon).", "a search for a fragment's poses among spectators with the learned potential PET-MAD (78 atoms): 187 s on 16 vCPUs (AMD EPYC).", "rev-vdW-DF2 search for a saddle and its ends in our DFT code, with the learned potential PET-MAD choosing the steps (78 atoms): 1,276 s on 16 vCPUs (Intel Xeon).", "r²SCAN+rVV10 single point on a slab in our DFT code, with a search for lower electronic states, 2 runs (70 to 78 atoms): 203 to 209 s each on 16 vCPUs (AMD EPYC).", "optB88-vdW single point on a slab in our DFT code, with a search for lower electronic states, 2 runs (70 to 78 atoms): 52 to 86 s each on 16 vCPUs (AMD EPYC, Intel Xeon).", "RPBE single point on a slab in our DFT code, with a search for lower electronic states, 2 runs (70 to 78 atoms): 78 to 98 s each on 16 vCPUs (Intel Xeon).", "rev-vdW-DF2 force constants of an adsorbate by finite differences in our DFT code, 2 runs (78 atoms): 404 s each on 16 vCPUs (AMD EPYC)."]}